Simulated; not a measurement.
{"formula": "FeIr2", "space_group": "Cmcm", "property": "relaxed structure and formation energy", "method": {"name": "r²SCAN", "program": "dft", "known_error": "On magnetic metals in our tests, it missed measured formation enthalpies by 0.08 eV per atom and volumes by 2% on average. Its competing phases and elements may have used one too. Put on one zero, their energies agreed within 0.13 meV per atom in nine of ten, but about one magnetic run in fifty ended in another state."}, "notes": ["A learned potential took the relaxation's first steps, and DFT finished it. No distortion of lower symmetry was looked for, except any that an order of spins or orbitals brings, so the crystal may be unstable against one.", "The values with spin–orbit coupling rest on a further run, with no atom moved and the spins started along c. All the others leave it out.", "The hull is built from a list of measured and predicted phases of these elements, in the same method. Most of those were relaxed by a learned potential and then loosely by DFT, which in a few left the potential's cell as it was.", "In our tests the cohesive energies of 22 transition metals missed by 0.4 eV per atom on average, and a compound carries its elements' errors in proportion.", "The states at the Fermi level are averaged over about 0.1 eV.", "A label such as Ir1 counts that element's sites, in the structure's order.", "The formation energy is relative to ferromagnetic bcc Fe and fcc Ir.", "r²SCAN puts the magnetic metals Cr, Fe and Co too low in energy beside many of their compounds, so one that has been made can seem unstable, most of all where that element is among its competing phases. In our tests, the formation energies of CoSb, Co₂P, Zr₂Co, HfCo₂, FeGe, FeSi and Cr₃Si lay about 0.1 to 0.2 eV per atom above measured ones, but those of Pt's alloys with Cr or Fe (CrPt₃, FePt, FePt₃ and Fe₃Pt) lay about as far below.", "A non-collinear magnetic order, of which none was calculated, may be lower.", "r²SCAN can give a metal moments that are too large, or that the real one lacks, and can choose the wrong order."], "caution": "Some of these results are doubtful; see the notes after them.", "structure": {"cell": {"a": 2.724, "b": 13.809, "c": 4.331}, "sites": [["Fe", "4c", 0, 0.1082, 0.25], ["Ir", "4c", 0, 0.4422, 0.25], ["Ir", "4c", 0, 0.7738, 0.25]], "relaxed_in": "r²SCAN", "before_relaxation": {"source": "a calculated one from the Alexandria database", "space_group": "Cmcm", "cell": {"a": 2.732, "b": 13.89, "c": 4.308}, "sites": [["Fe", "4c", 0, 0.1108, 0.25], ["Ir", "4c", 0, 0.4445, 0.25], ["Ir", "4c", 0, 0.7777, 0.25]]}}, "values": {"formation_energy_eV_per_atom": -0.047, "energy_above_hull_meV_per_atom": 96, "cohesive_energy_eV_per_atom": 6.35, "band_gap_eV": 0.0, "states_at_fermi_level_per_eV_per_atom": 0.86, "unenhanced_sommerfeld_coefficient_mJ_per_K2_per_mol_of_atoms": 2.02, "density_g_per_cm3": 17.95, "volume_Å3_per_atom": 13.57, "magnetic_order": "antiferromagnetic", "kind_of_order_is_decided_in_this_method": true, "net_moment_μB_per_formula_unit": 0.0, "formation_energy_with_spin_orbit_eV_per_atom": -0.055, "band_gap_with_spin_orbit_eV": 0.0, "states_at_fermi_level_with_spin_orbit_per_eV_per_atom": 0.83, "dimensions_of_bonding": 3, "is_polar": false, "nearest_neighbours_Å": {"Ir–Ir": 2.64, "Fe–Ir": 2.65}, "neighbours": {"Fe": "10 Ir at 2.65 to 2.71 Å and 2 Fe at 2.72 Å [anticuboctahedron]", "Ir1": "6 Fe (4 at 2.65 and 2 at 2.67 Å) and 6 Ir (2 at 2.69, 2 at 2.70 and 2 at 2.72 Å) [anticuboctahedron]", "Ir2": "8 Ir (4 at 2.64, 2 at 2.70 and 2 at 2.72 Å) and 4 Fe (2 at 2.66 and 2 at 2.71 Å) [anticuboctahedron]"}, "lowest_mixture_of_other_formulas": [{"formula": "FeIr", "space_group": "Pm-3m", "share_of_atoms": 0.556, "formation_energy_eV_per_atom": -0.2, "structure_is_by_analogy": true}, {"formula": "FeIr7", "space_group": "Fm-3m", "share_of_atoms": 0.444, "formation_energy_eV_per_atom": -0.071, "structure_is_from": "Alexandria"}], "energy_above_that_mixture_meV_per_atom": 96}, "notes_on_the_results": {"notes": ["Another structure of this formula, one from Alexandria in space group C2/m, lies 46 meV per atom below the crystal. That structure has a formation energy of −0.093 eV per atom and 13.6 Å³ per atom, and is listed with 6 atoms in its primitive cell. On its own mesh of k-points, that structure's gap is zero in r²SCAN.", "In its magnetic order, a distortion strains the crystal by up to 0.2% and shifts atoms by up to 0.02 Å, which is averaged out in the structure that is given."]}, "run_times": {"relaxation_and_ground_state": ["The learned potential PET-OMat, first guess at the structure, which DFT may not use (6 atoms): 12 s on 4 vCPUs (AMD EPYC).", "r²SCAN single point, 9 runs (6 atoms): from 9 s (560 k-points, light settings) to 32 s (1,080 k-points, spin-polarised) on 4 vCPUs (AMD EPYC), summing to 2.6 min.", "r²SCAN single point, 12 runs (spin-polarised): from 10 s (12 atoms, 270 k-points, light settings) to 70 s (24 atoms, 320 k-points) on 16 vCPUs (AMD EPYC), summing to 4.4 min.", "r²SCAN relaxation, 8 runs (spin-polarised): from 13 s (6 atoms, 480 k-points, 6 steps) to 77 s (24 atoms, 320 k-points, 5 steps) on 16 vCPUs, summing to 3.9 min.", "r²SCAN single point with band energies (12 atoms, 640 k-points, bands at 363 k-points, spin-polarised): 48 s on 16 vCPUs (AMD EPYC).", "r²SCAN single point with density of states (12 atoms, 144 k-points, 1,152-point k-mesh for the density of states, spin-polarised): 22 s on 16 vCPUs (AMD EPYC).", "r²SCAN+SOC single point with density of states (12 atoms, 144 k-points, 1,152-point k-mesh for the density of states): 6.9 min on 16 vCPUs (AMD EPYC).", "Together these used 4.6 vCPU-hours."]}}